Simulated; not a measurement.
{"formula": "KAt", "space_group": "Fm-3m", "property": "effective masses", "method": {"name": "r²SCAN+rVV10 without spin–orbit coupling or phonons, as the bare bands' conductivity masses, averaged over each edge's carriers at 300 K", "program": "The DFT code and BoltzTraP2 26.3.1", "known_error": "Without spin–orbit coupling, masses in compounds of Tl, Pb, Bi, Po or At can be far off, and in our tests on two lead chalcogenides were about four times the measured ones or more."}, "notes": ["The distance to the next band is the least at one k-point, among the states within 0.1 eV of the edge.", "Spin–orbit coupling on its heavy atoms can change the masses markedly.", "Spin–orbit coupling splits a degenerate valence top, and in our tests on nine cubic crystals made the holes' density-of-states mass 1.8 times lighter.", "The remaining notes are on the crystal's structure and ground state.", "Nearly all the compounds of At from which the hull is built are copies of like elements' compounds, so a missing competing phase is likelier than usual.", "Spin–orbit coupling, left out unless a result names it, is strong in At. In our r²SCAN tests it raised four astatides' formation energies by 0.2 eV per At atom, lowered KAtF₄'s by as much, and narrowed the astatides' gaps by up to 0.9 eV.", "The gap in r²SCAN+rVV10 is typically 20 to 30% too narrow, by our tests.", "With spin–orbit coupling a gap in r²SCAN+rVV10 is usually too narrow, so it needn't be nearer the real one than the gap without."], "values": {"electron_mass_mₑ": 0.28, "electron_density_of_states_mass_mₑ": 0.27, "effective_density_of_conduction_states_at_300_K_per_cm3": 3.5e+18, "conduction_bottom_at": "Γ", "distance_to_the_next_conduction_band_eV": 2.86, "hole_mass_mₑ": 2.0, "hole_density_of_states_mass_mₑ": 3.6, "effective_density_of_valence_states_at_300_K_per_cm3": 1.7e+20, "valence_top_at": "Γ", "distance_to_the_next_valence_band_eV": 0.0}, "structure": {"cell": {"a": 7.18}, "sites": [["K", "4a", 0, 0, 0], ["At", "4b", 0.5, 0.5, 0.5]], "relaxed_in": "r²SCAN+rVV10", "starting_structure": "a guess, made by putting other elements into another crystal's structure, with its cell estimated from like compounds, by learned potentials and a fit to DFT's volumes"}, "ground_state": {"method": "r²SCAN+rVV10", "program": "dft", "energy_above_hull_meV_per_atom": 0, "magnetic_order": "none"}, "notes_on_the_results": {"notes": ["Three bands meet at the valence top, to within 5 meV."]}, "run_times": {"this_property": ["r²SCAN+rVV10 single point with band energies, 6 runs (2 atoms, 5×5×5 k-mesh): from 4 s (bands at 29 k-points) to 20 s (bands at 320 k-points) on 4 vCPUs (Intel Xeon), summing to 44 s.", "BoltzTraP2, band interpolation and Boltzmann transport (2 atoms, 4 bands, 119 irreducible k-points): 9 s on 4 vCPUs (Intel Xeon).", "Together these used 3.5 vCPU-minutes."]}}